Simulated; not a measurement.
{"molecule": "SOF4", "what": "The cross section and rate for the ionisation of thionyl tetrafluoride by electrons, with its polarisability, in the gas", "formula": "F4OS", "about": "Each species is calculated as one molecule in vacuum, in its lowest form found. Molecules are chosen to fill series, and some have never been made.", "series": ["The ions of MOF4, in the gas", "The ions of SOFₙ, in the gas"], "method": {"structure": "The lowest form found of the neutral, a singlet, from starts that the learned potential OrbMol-v2 proposed. It was relaxed in ωB97X-D3(BJ), in PySCF.", "cross_section": "The binary-encounter-Bethe (BEB) model of Kim and Rudd (Phys. Rev. A 50, 3954), a formula with no fitted constant, on the binding and kinetic energies of Hartree–Fock orbitals from PySCF 2.15.1. Those are in def2-TZVP. The level with the largest share (99%) of the orbital that ωB97X-D3(BJ)'s ion lacks is moved to ωB97M-V's vertical ionisation energy, as is any that lies above that, and the others keep Hartree–Fock's energies, which are often too deep. The rates depend strongly on those levels, so they're rougher than the peak. It's the total over all the ions that a collision gives, but leaves out excitation followed by autoionisation. Orbitals of like energies are listed together. Atoms beyond Ne have that basis uncontracted, and SBKJC core potentials, after Huo and Kim (Chem. Phys. Lett. 319, 576). Ionisation from those cores is left out.", "on_G₀W₀'s_levels": "The same sum, on ωB97X-D3(BJ)'s orbitals in that basis, with their binding energies from PySCF's G₀W₀ (density-fitted, by analytic continuation), and with no level moved. Each estimates a band of the photoelectron spectrum, without spin–orbit coupling, though beyond about 20 eV a real band often breaks up into satellites. Levels that DFT puts deeper than 40 eV only keep DFT's energies, and are marked so. A level's make-up is Löwdin's, in the free atoms' orbitals.", "dipole_and_polarisability": "ωB97M-V without its VV10 term, in PySCF, with all electrons in x2c-TZVPPall and diffuse functions. The polarisability is the electronic part alone, from the dipole in small static fields."}, "checks_against_measurements": ["On 13 measured peak cross sections of main-group molecules (etchants, CO2 and halides of Si, Ga, Ge and Sn), BEB on Hartree–Fock's levels is off by a mean of 1.54 Å² (20.6%), and it misses the limits that were set beforehand (20% in values, 50% in their differences, and 85% of those with the right sign). Its mean signed error is -9.8%, and its largest is 3.71 Å². Its differences between related molecules are 38% off, and 10 of the 11 that are clearly not zero have the right sign. On those 13, BEB on G₀W₀'s levels is off by 22.7%, and misses the limits too. On 7 more (alcohols, oxides of nitrogen and C2H2), which are too few to judge, the two are off by 12.5% and 20.6%, or 16.1% and 19.5% with a rough value for SiMe4.", "The rates, and the cross sections away from the peak, aren't checked.", "On 240 measured photoelectron bands up to 20 eV, of 50 small closed-shell molecules with no metal (matched in order), G₀W₀ is off by a mean of 0.24 eV (1.6%) and at most 1.0 eV, which passes the limit of 3% that was set beforehand. On 58 measured first bands of closed shells, many with heavy atoms, G₀W₀ is off by a mean of 0.15 eV (1.3%) and at most 0.5 eV, which passes the limit of 3% that was set beforehand. Radicals' aren't checked.", "On 16 measured polarisabilities (of hydrides, halides, three metallocenes and OsO4), ωB97M-V is off by a mean of 0.31 Å³ (3.6%), which passes the limit of 6% that was set beforehand, as do its trends. It had no case like this one, so this counts as unchecked."], "vertical_ionisation_energy_eV": {"ωB97M-V": 13.27, "PBE0-D3(BJ)": 13.12, "r²SCAN-D4": 12.86, "B2GP-PLYP-D3(BJ)": 13.45, "CCSD(T)": 13.45}, "Hartree–Fock_orbitals_[binding_eV,kinetic_eV,electrons]": [[15.3, 73.6, 2, "moved to the ionisation energy"], [16.1, 62.5, 2], [18.4, 75.9, 2], [18.4, 96.6, 2], [19.0, 90.3, 6], [20.7, 84.4, 4], [21.5, 75.7, 2], [22.8, 75.4, 4], [24.5, 70.9, 4], [28.5, 69.8, 2], [40.1, 72.0, 2], [45.1, 103.1, 4], [47.1, 101.9, 2], [49.2, 81.0, 2], [561.2, 794.5, 2], [718.0, 1013.4, 8]], "BEB_cross_section_Å²": {"15 eV": 0.0686, "20 eV": 0.472, "30 eV": 2.36, "50 eV": 4.95, "70 eV": 6.2, "100 eV": 6.89, "200 eV": 6.56, "500 eV": 4.44, "1000 eV": 2.86}, "its_peak": {"eV": 124, "Å²": 6.99}, "BEB_rate_coefficient_for_Maxwellian_electrons_m³_per_s": {"kT = 2 eV": {"value": 1.2e-17, "with_the_methods'_highest_and_lowest_ionisation_energies": [1.1e-17, 1.4e-17]}, "kT = 3 eV": {"value": 2e-16, "with_the_methods'_highest_and_lowest_ionisation_energies": [1.9e-16, 2.2e-16]}, "kT = 5 eV": {"value": 2.5e-15, "with_the_methods'_highest_and_lowest_ionisation_energies": [2.4e-15, 2.6e-15]}, "kT = 10 eV": {"value": 2.3e-14, "with_the_methods'_highest_and_lowest_ionisation_energies": [2.3e-14, 2.3e-14]}}, "on_G₀W₀'s_levels": {"G₀W₀_levels_[binding_eV,kinetic_eV,electrons,make-up]": [[13.6, 78.1, 2, "71% O 2p, 26% F 2p"], [14.8, 68.5, 2, "71% O 2p, 22% F 2p"], [15.8, 98.8, 2, "100% F 2p"], [16.4, 90.4, 4, "92% F 2p"], [16.9, 85.0, 4, "76% F 2p"], [18.4, 85.5, 4, "89% F 2p"], [18.8, 75.0, 2, "85% F 2p"], [19.8, 76.5, 2, "98% F 2p"], [20.3, 71.1, 2, "62% F 2p"], [21.9, 72.0, 2, "67% F 2p"], [22.4, 72.0, 2, "68% F 2p"], [25.6, 73.7, 2, "47% F 2p, 23% F 2s"], [34.5, 75.8, 2, "52% O 2s"], [38.4, 106.4, 2, "89% F 2s"], [39.2, 98.3, 2, "79% F 2s"], [40.7, 101.6, 2, "83% F 2s"], [41.6, 75.3, 2, "63% F 2s, 24% S 3s", "DFT's"], [524.5, 793.8, 2, "100% O 1s", "DFT's"], [675.9, 1012.8, 8, "100% F 1s", "DFT's"]], "BEB_cross_section_Å²": {"15 eV": 0.0591, "20 eV": 0.855, "30 eV": 3.29, "50 eV": 6.23, "70 eV": 7.56, "100 eV": 8.23, "200 eV": 7.66, "500 eV": 5.12, "1000 eV": 3.27}, "its_peak": {"eV": 117, "Å²": 8.29}, "BEB_rate_coefficient_for_Maxwellian_electrons_m³_per_s": {"kT = 2 eV": 1.7e-17, "kT = 3 eV": 3e-16, "kT = 5 eV": 3.6e-15, "kT = 10 eV": 3.1e-14}, "agreement": "Its first level, at 13.55 eV, is 2% above ωB97M-V's vertical ionisation energy. Its peak is 19% above that on Hartree–Fock's levels, and its rate at kT = 3 eV is 53% above theirs."}, "in_ωB97M-V": {"dipole_moment_D": 1.22, "mean_polarisability_Å³": 4.49}, "atoms_in_ωB97X-D3(BJ)_Å": "S 0.000 0.000 0.000; O -0.807 -1.122 0.281; F -0.840 1.085 0.831; F 1.088 -0.740 -0.918; F -0.224 0.931 -1.218; F 1.203 0.431 0.876", "run_times": ["ωB97X-D3(BJ) relaxations of a neutral species, with its vibrations, and its single points in four functionals and with spin–orbit coupling, and its ions at that structure, its Hartree–Fock orbitals and its dipole in small fields, in PySCF (6 atoms): 348 s on 4 vCPUs (AMD EPYC).", "ωB97X-D3(BJ) single points of a neutral and its cation, with the neutral's Hartree–Fock orbitals and G0W0 levels, in PySCF (6 atoms): 49 s on 4 vCPUs (AMD EPYC)."]}